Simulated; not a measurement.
{"formula": "Mn2Au3", "space_group": "C2/m", "property": "Mössbauer parameters", "of": {"nucleus": "197Au"}, "method": {"name": "r²SCAN", "program": "dft", "known_error": "Those of linear gold(I) were 11 to 38% too small, and those of square-planar gold(III) up to 1.9 mm/s off, most of all where the measured one is near zero. These runs use the DFT code's usual PAW data, as the ground state did."}, "notes": ["The hyperfine field rests on the calculated magnetic order, leaves out its orbital and dipolar parts, which can be as large, and isn't given as a value. It has hardly been tested at this nucleus, and may be several times off.", "Spin–orbit coupling is left out, which can move the gradients at and beside Au. In our tests it moved some heavy elements' by next to nothing, and Bi's in Bi₂Se₃ by over half.", "The gradients are those of the magnetic state, whose order, uneven filling of the orbitals or slight distortion can give a site a gradient or an asymmetry that the structure's symmetry forbids.", "The remaining notes are on the crystal's structure and ground state.", "r²SCAN can give a metal moments that are too large, or that the real one lacks, and can choose the wrong order.", "r²SCAN's large moments on Mn made several metals' volumes over 5% too large in our tests."], "caution": "The crystal's structure or ground state is in some doubt; see the notes after the results.", "structure": {"cell": {"a": 9.04, "b": 3.937, "c": 6.364, "beta": 133.37}, "sites": [["Mn", "4i", 0.4061, 0, 0.2041], ["Au", "2a", 0, 0, 0], ["Au", "4i", 0.199, 0, 0.6126]], "relaxed_in": "r²SCAN", "starting_structure": "a calculated one from the Alexandria database"}, "values": {"sites": {"Au1": {"isomer_shift_mm_per_s": null, "quadrupole_splitting_mm_per_s": 0.98, "Vzz_1e21_V_per_m2": 8.43, "asymmetry": 0.8, "Vzz_axis": "at 46° to its shortest bond (to Mn)", "contact_hyperfine_field_T": null}, "Au2": {"isomer_shift_mm_per_s": null, "quadrupole_splitting_mm_per_s": -0.63, "Vzz_1e21_V_per_m2": -5.86, "asymmetry": 0.18, "Vzz_axis": "at 74° to its shortest bond (to Mn)", "contact_hyperfine_field_T": null}}}, "ground_state": {"method": "r²SCAN", "program": "dft", "energy_above_hull_meV_per_atom": 11, "magnetic_order": "antiferromagnetic"}, "notes_on_the_results": {"notes": ["The parameters are for atoms at rest. Velocities are for the γ ray of 77.3 keV. The splitting has the sign of eQVzz, for the ground level's tabulated quadrupole moment Q of +547 mb (Stone, IAEA, INDC(NDS)-0833, 2021). A site's number counts its element's sites in the structure's order.", "At Au1 the isomer shift comes out as +2.23 mm/s.", "At Au1 the calculation gives a contact hyperfine field of zero.", "At Au2 the isomer shift comes out as +2.18 mm/s.", "At Au2 the calculation gives a contact hyperfine field of size 6.8 T.", "By Löwdin's projections in the DFT code, Au1's d orbitals hold 9.72 electrons, and dxy + dx²−y² − (dxz + dyz)/2 − dz² is 0.00, with z along the axis of Vzz; Au2's d orbitals hold 9.71 electrons, and dxy + dx²−y² − (dxz + dyz)/2 − dz² is 0.00, with z along the axis of Vzz. These counts move charge from anions to cations, so they compare only between sites with like neighbours, and to about 0.03 electron. A positive imbalance makes Vzz more positive, but uneven p orbitals, which aren't counted, often outweigh it.", "The isomer shift is against a source in Pt, from the density at the nucleus by a straight line that is fitted to the measured shifts of 12 sites. It misses those by nearly a fifth of their range, so the shift isn't given as a value.", "The remaining notes are on the crystal's structure and ground state.", "The crystal lies 11 meV per atom above another structure of this formula, one from Alexandria in space group I4/mmm."]}, "run_times": {"this_property": ["r²SCAN single point with electric field gradients (5 atoms, 4,860 k-points, spin-polarised): 2.0 min on 16 vCPUs (Intel Xeon).", "r²SCAN single point with electric field gradients on a coarser k-mesh as a check (5 atoms, 2,376 k-points, spin-polarised): 2.1 min on 16 vCPUs (Intel Xeon).", "r²SCAN single point (5 atoms, 1,176 k-points, spin-polarised): 63 s on 16 vCPUs (Intel Xeon).", "Together these used 83 vCPU-minutes."]}}